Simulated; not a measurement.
{"formula": "SrCaCoF7", "space_group": "Pnma", "property": "effective masses", "method": {"name": "r²SCAN+U without spin–orbit coupling or phonons, as the bare bands' conductivity masses, averaged over each edge's carriers at 300 K", "program": "The DFT code and BoltzTraP2 26.3.1"}, "notes": ["A carrier's mass is the harmonic mean over directions.", "The distance to the next band is the least at one k-point, among the states within 0.1 eV of the edge.", "The moments are held in their order, which a real crystal may have lost at 300 K. Another order, even of nearly the same energy, can halve or double a heavy mass.", "Values are capped at 50 mₑ. A heavier mass is only rough, and the interpolation's noise can make it far too light.", "These masses can depend strongly on the U, and with the same U two codes differed by a quarter in one of our tests. Real carriers in such a crystal may hop as small polarons, which are left out.", "Coordinates of k are in the reciprocal axes of the conventional cell.", "The remaining notes are on the crystal's structure and ground state.", "In our tests on five chlorides and bromides, the gap in r²SCAN with a U was up to 1.5 eV too narrow. We have tested no fluoride, whose gap may be several eV too narrow.", "r²SCAN+U can choose the wrong magnetic order, or give one to a crystal that really has none."], "caution": "Some of these results are doubtful; see the notes after them.", "values": {"electron_mass_mₑ": "over 50", "electron_masses_by_direction_mₑ": {"along a": "over 50", "along b": "over 50", "along c": "over 50"}, "electron_density_of_states_mass_mₑ": 27, "effective_density_of_conduction_states_at_300_K_per_cm3": 3.5e+21, "conduction_bottom_at": "zone-boundary point k = (0, 0.5, 0)", "distance_to_the_next_conduction_band_of_its_spin_eV": 0.0, "hole_mass_mₑ": 26, "hole_masses_by_direction_mₑ": {"along b": 11, "along c": 42, "along a": "over 50"}, "hole_density_of_states_mass_mₑ": 19, "effective_density_of_valence_states_at_300_K_per_cm3": 2.1e+21, "valence_top_at": "zone-boundary point k = (0, 0.5, 0.5)", "distance_to_the_next_valence_band_of_its_spin_eV": 0.0}, "structure": {"cell": {"a": 7.923, "b": 7.282, "c": 9.875}, "sites": [["Sr", "4c", 0.1931, 0.25, 0.1099], ["Ca", "4c", 0.3789, 0.25, 0.7552], ["Co", "4c", 0.1795, 0.25, 0.4448], ["F", "4c", 0.1242, 0.25, 0.8625], ["F", "4c", 0.384, 0.25, 0.3566], ["F", "4c", 0.4638, 0.25, 0.9796], ["F", "8d", 0.1082, 0.0627, 0.3147], ["F", "8d", 0.2401, 0.5758, 0.0791]], "relaxed_in": "r²SCAN+U (U = 2.3 eV on Co)", "starting_structure": "a guess, made by putting other elements into another crystal's structure, and relaxing or resizing it with learned potentials"}, "ground_state": {"method": "r²SCAN+U", "program": "dft", "energy_above_hull_meV_per_atom": 5, "magnetic_order": "antiferromagnetic"}, "notes_on_the_results": {"notes": ["The conduction band comes within 0.02 eV of its bottom at the zone-boundary point k = (0, 0.5, 0.5) too.", "Electrons, whose edge lies at the zone-boundary point k = (0, 0.5, 0): 70 mₑ along a, 2000 along b and 4000 along c, with a harmonic mean of 200. Their band comes within 0.02 eV of that edge at the zone-boundary point k = (0, 0.5, 0.5), where the gap counts as direct. Their density-of-states mass, with all bands and valleys, is 26.9 mₑ. At the edge's own wavevector, the next band of its spin lies 0.02 eV higher. Among the states within 0.1 eV of the edge, that vertical distance falls to zero.", "Holes, whose edge lies at the zone-boundary point k = (0, 0.5, 0.5): 11.3 mₑ along b, 42.5 along c and 250 along a, with a harmonic mean of 25.8. Their density-of-states mass, with all bands and valleys, is 19.2 mₑ. At the edge's own wavevector, the next band of its spin lies 0.01 eV lower. Among the states within 0.1 eV of the edge, that vertical distance falls to zero."], "on_the_method": {"known_error": "We have no test on magnets or on bands as narrow as its electrons' and holes', whose masses depend strongly on the functional and the U, and whose real carriers often hop as small polarons."}}, "run_times": {"this_property": ["r²SCAN+U single point with band energies, 7 runs (40 atoms, 72 k-points, spin-polarised): from 77 s (bands at 8 k-points) to 6.1 min (bands at 204 k-points) on 16 vCPUs, summing to 31 min.", "BoltzTraP2, band interpolation and Boltzmann transport (40 atoms, 22 bands, 209 irreducible k-points): 5 s on 4 vCPUs (AMD EPYC).", "Together these used 8.2 vCPU-hours."]}}